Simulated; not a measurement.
{"formula": "PrPd2Ga", "space_group": "Pnma", "property": "electric field gradients and quadrupole couplings", "method": {"name": "r²SCAN", "program": "our DFT code", "known_error": "In our tests on 74 crystals, 83 quadrupole couplings of various elements lay typically 10% from the measured ones, and within 25% four times in five, though small ones can be far off."}, "notes": ["The gradients are for atoms at rest. Vzz is the tensor's principal value of largest size. A coupling is the size of eQVzz/h, for the isotope's tabulated quadrupole moment Q (Stone, IAEA, INDC(NDS)-0833, 2021).", "The gradient at Pd is what is left of large parts that cancel. In our repeats of gradients over 0.3 × 10²¹ V/m² that passed our other checks, our DFT code's and VASP's sizes differed by over a quarter at 3 of 36 sites of Pd and 12 of 55 of Pt.", "In our tests on five metals of lanthanides with 4f in the core, each relaxed in both codes, our DFT code's and VASP's gradients at atoms other than the lanthanide and Pt differed by up to a quarter, and small ones and their asymmetries by more.", "Any hyperfine field from the 4f moments of Pr is left out.", "The remaining notes are on the crystal's structure and ground state.", "Pr is calculated as trivalent, with its 4f electrons held in the core, so their moment and levels are left out. Its PAW file is pslibrary's, regenerated with an added f projector that was set by agreement with VASP."], "caution": "Some of these results are doubtful; see the notes after them.", "values": {"sites": {"Pr": {"Vzz_1e21_V_per_m2": null}, "Pd": {"Vzz_1e21_V_per_m2": -7.15, "asymmetry": 0.82, "isotope": "105Pd", "quadrupole_coupling_size_MHz": 114, "highest_NQR_line_MHz": 31.1}, "Ga": {"Vzz_1e21_V_per_m2": 5.57, "asymmetry": 0.09, "Vzz_axis": "at 83° to its shortest bond (to Pd)", "isotope": "69Ga", "quadrupole_coupling_size_MHz": 23.0, "highest_NQR_line_MHz": 11.5}}}, "structure": {"cell": {"a": 7.605, "b": 7.089, "c": 5.764}, "sites": [["Pr", "4c", 0.0344, 0.25, 0.1491], ["Pd", "8d", 0.1761, 0.0537, 0.5891], ["Ga", "4c", 0.3794, 0.25, 0.8498]], "relaxed_in": "r²SCAN", "starting_structure": "a calculated one from the Materials Project"}, "ground_state": {"method": "r²SCAN", "program": "our DFT code", "energy_above_hull_meV_per_atom": 0, "magnetic_order_without_4f_moments": "none"}, "notes_on_the_results": {"notes": ["In 10²¹ V/m², Vzz comes out as +6.6 (asymmetry 0.33) at Pr. That isn't given as a value, since the 4f electrons are frozen as a round shell, which leaves out their own gradient.", "Among the atoms of Ga, Vzz lies along 2 different directions.", "By Löwdin's projections, Ga's p orbital along the axis of Vzz holds 0.72 electrons, and the two across it 0.85 each on average. These counts move charge from anions to cations, so they compare only between sites with like neighbours, and to about 0.03 electron. In our tests an imbalance of under 0.2 electron followed the gradient poorly.", "At Pd, a coarser mesh of k-points may change the gradient by up to a quarter, or by 0.04 × 10²¹ V/m² where it is small.", "Where the asymmetry is near 1, Vzz's sign and axis say little."]}, "run_times": {"this_property": ["Our DFT code, r²SCAN single point with electric field gradients, 2 runs (16 atoms): 18 s (300 k-points) and 37 s (576 k-points) on 16 vCPUs (AMD EPYC).", "Our DFT code, r²SCAN single point (16 atoms, 300 k-points): 26 s on 16 vCPUs (AMD EPYC).", "Together these used 22 vCPU-minutes."]}}